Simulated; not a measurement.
{"material": "amorphous SiO₂/largely crystalline HfO₂ with an oxide layer of 75% P and 25% Ta", "family": "dipole layers between amorphous silica and largely crystalline hafnia", "design": {"dopant": "Ta", "codopant": "P", "share": 75}, "added_cations_1e14_per_cm2": {"P": 5.44, "Ta": 1.81}, "method": "Learned potentials made this structure. NEP89 quenched the two films, and PET-MAD relaxed them, and then, with every mass set to 25 u, melted the middle of the stack at 5000 K, held it at 3200 K for 4.5 ps, cooled it to 1400 K in 9 ps and then to 100 K, and relaxed it. r²SCAN at 500 eV (PAW, Γ point, dipole correction) then relaxed it for up to 12 steps, towards 0.12 eV/Å. Atoms tagged 0 stayed where the potentials put them, and those tagged 2 moved as one body. The undoped stacks' and crystalline oxides' values were calculated beforehand in the DFT code, with the same PAW files. A threshold shift is the vacuum step of a blank, which is the same stack with a layer of HfO₂, less this stack's. In trials with P alone, no chain of bonds joined the silica to the hafnia in 3 of 16 cells. The shift of such a cell is that of two separate faces with the oxide between them, and not of a bonded gate stack.", "check_against_measurements": "This method missed its check: for six elements, differences between mean shifts were 0.32 V off, where 0.25 was allowed and predicting no change gives 0.44. That supports a large change's direction, and not its size. The other quantities are unchecked.", "limits": "There is no silicon channel, gate metal or fixed charge, and the layer was put at the interface by hand. The potentials have no explicit long-range electrostatics. PET-MAD's energies favour large dipoles more than r²SCAN's do, so it probably exaggerates differences between layers. The slab's free faces can set its gap. The melt's height is fixed by an assumed volume for each oxide, which the added thickness mostly repeats.", "note": "This is one small glass. Its step scatters from glass to glass by 0.6 to 1.2 V, depending on the layer, so only the mean of many is a prediction. A state's shares are as the DFT code divides it among the atoms, and another division would give other shares.", "zero_of_the_shifts": "The blank only adds HfO₂ to HfO₂, which should shift nothing, yet its vacuum step lies 0.26 ± 0.05 V from that of the stack with no layer, for an unknown cause. So the zero of these shifts is unsure by about that much, and those from the blank were mostly more negative than the measured ones.", "r2SCAN": {"vacuum_step_hafnia_less_silica_eV": 0.311, "slab_gap_eV": 3.695, "highest_filled_state_shares": {"O": 0.95, "Si": 0.0, "Hf": 0.05, "P": 0.0, "Ta": 0.0}, "lowest_empty_state_shares": {"O": 0.68, "Si": 0.26, "Hf": 0.03, "P": 0.01, "Ta": 0.02}, "threshold_shift_V": -1.986, "largest_force_left_eV_per_angstrom": 0.381, "dopants": {"P": {"effective_coordination_number": 3.87, "oxygen_bond_angstrom": 1.534, "share_of_its_oxygens_on_Si": 0.26, "share_of_its_oxygens_on_Hf": 0.39}, "Ta": {"effective_coordination_number": 4.72, "oxygen_bond_angstrom": 1.924, "share_of_its_oxygens_on_Si": 0.0, "share_of_its_oxygens_on_Hf": 0.64}}, "Si_O_Si_bridges": 45, "oxygens_on_one_Si": 6, "O_O_bonds": 0}, "structure_from_the_learned_potentials": {"cell_angstrom": [10.5, 10.5, 30.0], "elements": "O O O Si O O O Si Si Si O O O O Si O O O O O O O O O O Si Si O O O Si Si O Si O O Si O O O Si Si Si O Si O O Si O O O O O O O O Si O Si O O Si Si O Si O Si Si O Si O O O Hf O O Hf O O Hf O O O Hf O O Hf Hf Hf O O Hf Hf O O O Hf Hf O O O O O O O Hf O Hf Hf Hf O O O O O O O Hf O O Hf O O Hf O Hf O O O Hf Hf O Hf O O O O O O O O Hf Hf O P O Ta P O O O O O O O O O O O P Ta P P O O O P O O O O O", "tags": "1001110110101101100000101001101011100010000010100111001000101100001101112212211111121222211122112122221221111212122211112211211111112121122221211111111111111111111111111111", "positions_angstrom": [[8.056, 10.222, 11.849], [8.244, 7.063, 5.052], [1.873, 1.411, 6.872], [2.106, 3.133, 11.041], [2.31, 4.377, 12.13], [2.288, 6.269, 10.086], [1.326, 9.439, 7.141], [7.642, 6.332, 10.874], [9.878, 2.66, 9.5], [7.905, 9.722, 8.348], [7.742, 3.297, 11.938], [9.821, 8.393, 6.331], [9.035, 6.02, 11.715], [2.437, 1.55, 11.308], [4.308, 3.884, 6.261], [0.331, 10.372, 11.268], [5.584, 3.318, 10.299], [9.495, 9.501, 8.678], [7.973, 9.884, 5.137], [5.726, 4.216, 5.538], [7.394, 2.097, 5.405], [3.8, 10.243, 7.366], [9.637, 1.654, 12.754], [7.485, 3.846, 7.454], [7.652, 6.045, 9.29], [7.238, 3.66, 5.841], [0.405, 1.994, 6.621], [0.623, 3.074, 10.434], [6.423, 5.501, 11.497], [1.698, 5.361, 7.608], [3.952, 8.596, 12.429], [2.68, 9.256, 7.988], [3.068, 3.84, 9.978], [1.936, 10.499, 10.963], [9.042, 1.486, 10.218], [7.784, 0.582, 7.467], [1.443, 4.853, 6.077], [3.001, 4.612, 5.566], [5.986, 3.212, 15.487], [8.394, 4.509, 5.063], [8.338, 4.94, 8.312], [3.43, 1.327, 7.261], [1.965, 6.646, 8.547], [0.536, 7.417, 8.604], [6.882, 9.33, 11.153], [4.382, 4.26, 7.865], [9.134, 4.077, 9.399], [0.031, 8.687, 7.733], [7.431, 8.528, 7.309], [2.307, 9.888, 9.485], [2.73, 9.519, 11.96], [5.362, 9.145, 11.774], [0.649, 3.451, 5.984], [0.347, 5.81, 5.274], [6.874, 9.788, 9.592], [4.195, 2.248, 6.174], [9.213, 5.822, 5.589], [9.158, 5.789, 7.216], [6.264, 3.905, 11.674], [9.852, 1.128, 5.741], [3.504, 7.004, 12.225], [9.392, 0.6, 11.541], [8.248, 0.815, 5.913], [3.086, 7.684, 7.928], [8.273, 8.459, 5.894], [10.147, 2.132, 8.016], [2.354, 5.967, 11.674], [4.346, 3.335, 9.203], [3.798, 1.894, 8.733], [8.89, 3.029, 13.057], [0.881, 6.386, 12.334], [7.477, 7.854, 11.195], [9.127, 0.974, 22.672], [5.204, 9.811, 23.372], [6.085, 2.394, 20.852], [3.93, 2.668, 24.57], [5.403, 6.132, 23.06], [9.962, 8.135, 16.591], [9.556, 7.8, 22.258], [1.5, 4.367, 20.59], [1.566, 4.894, 15.573], [9.271, 10.015, 15.002], [3.576, 7.807, 18.956], [2.823, 7.694, 24.316], [10.257, 5.247, 20.514], [1.035, 4.344, 22.877], [5.297, 2.598, 23.03], [7.757, 0.932, 24.208], [0.366, 6.341, 22.86], [7.417, 5.465, 19.932], [0.773, 9.836, 20.834], [6.843, 0.395, 20.589], [2.583, 4.347, 24.179], [3.384, 9.649, 24.765], [8.803, 3.646, 22.272], [7.194, 6.867, 22.062], [10.465, 2.543, 23.137], [1.577, 1.183, 19.928], [6.003, 8.08, 23.862], [6.852, 5.919, 24.557], [3.79, 4.252, 22.534], [6.318, 4.317, 22.653], [5.076, 6.346, 20.722], [8.717, 9.453, 24.17], [1.129, 8.289, 23.407], [9.165, 5.787, 18.858], [2.993, 10.175, 19.707], [0.614, 6.607, 15.823], [7.684, 3.563, 20.547], [7.978, 7.553, 23.731], [8.19, 5.841, 16.915], [9.126, 2.602, 24.689], [8.25, 1.618, 19.72], [1.452, 2.677, 24.742], [1.554, 6.103, 24.621], [1.107, 0.686, 23.201], [8.522, 9.714, 20.782], [6.731, 7.607, 20.303], [1.002, 2.432, 21.333], [0.66, 7.871, 19.2], [10.215, 9.782, 22.608], [3.857, 7.722, 22.658], [6.167, 9.537, 19.076], [4.358, 9.713, 18.362], [6.141, 10.489, 24.948], [4.387, 5.825, 19.012], [5.94, 9.223, 21.467], [8.731, 3.779, 18.704], [0.136, 2.755, 16.568], [2.152, 8.173, 20.387], [9.296, 2.006, 17.962], [8.424, 7.676, 19.112], [7.889, 4.245, 24.055], [2.297, 7.685, 15.471], [6.42, 0.87, 22.643], [1.878, 6.41, 21.314], [0.294, 5.576, 17.548], [6.651, 2.684, 24.538], [9.282, 5.978, 24.067], [3.807, 0.872, 22.694], [4.008, 5.96, 24.579], [9.731, 9.276, 19.244], [2.683, 1.068, 24.34], [0.822, 3.086, 18.981], [5.395, 4.357, 14.557], [5.441, 3.759, 13.077], [6.74, 6.707, 16.293], [8.922, 9.236, 16.189], [0.195, 0.573, 18.634], [4.995, 3.843, 18.569], [4.796, 7.295, 15.752], [3.783, 9.459, 16.432], [6.464, 5.508, 14.709], [7.753, 1.952, 16.638], [7.544, 8.388, 15.979], [3.074, 2.833, 17.296], [5.892, 6.739, 17.998], [3.258, 2.456, 19.771], [10.059, 4.22, 12.977], [4.085, 2.613, 18.472], [1.412, 3.915, 17.192], [3.713, 8.288, 15.445], [7.198, 2.171, 15.244], [4.051, 4.725, 14.963], [6.762, 1.067, 14.397], [4.024, 8.868, 14.036], [10.056, 5.762, 12.831], [8.283, 3.126, 14.542], [4.801, 1.281, 18.213], [2.534, 5.043, 18.899], [9.808, 6.398, 14.185], [8.721, 10.035, 17.518]]}, "structure_after_r2SCAN": {"cell_angstrom": [10.5, 10.5, 30.0], "elements": "O O O Si O O O Si Si Si O O O O Si O O O O O O O O O O Si Si O O O Si Si O Si O O Si O O O Si Si Si O Si O O Si O O O O O O O O Si O Si O O Si Si O Si O Si Si O Si O O O Hf O O Hf O O Hf O O O Hf O O Hf Hf Hf O O Hf Hf O O O Hf Hf O O O O O O O Hf O Hf Hf Hf O O O O O O O Hf O O Hf O O Hf O Hf O O O Hf Hf O Hf O O O O O O O O Hf Hf O P O Ta P O O O O O O O O O O O P Ta P P O O O P O O O O O", "tags": "1001110110101101100000101001101011100010000010100111001000101100001101112212211111121222211122112122221221111212122211112211211111112121122221211111111111111111111111111111", "positions_angstrom": [[8.087, 10.166, 11.801], [8.244, 7.063, 5.052], [1.873, 1.411, 6.872], [2.157, 3.102, 11.058], [2.22, 4.349, 12.131], [2.244, 6.196, 10.059], [1.326, 9.439, 7.141], [7.591, 6.291, 10.834], [9.909, 2.666, 9.501], [7.905, 9.722, 8.348], [7.745, 3.256, 11.882], [9.821, 8.393, 6.331], [9.028, 5.972, 11.564], [2.447, 1.512, 11.328], [4.308, 3.884, 6.261], [0.343, 10.341, 11.273], [5.737, 3.25, 10.144], [9.495, 9.501, 8.678], [7.973, 9.884, 5.137], [5.726, 4.216, 5.538], [7.394, 2.097, 5.405], [3.8, 10.243, 7.366], [9.64, 1.626, 12.762], [7.485, 3.846, 7.454], [7.588, 6.025, 9.243], [7.238, 3.66, 5.841], [0.405, 1.994, 6.621], [0.736, 3.067, 10.308], [6.402, 5.429, 11.463], [1.698, 5.361, 7.608], [3.943, 8.516, 12.396], [2.68, 9.256, 7.988], [3.25, 3.817, 10.12], [1.941, 10.471, 10.974], [9.094, 1.489, 10.232], [7.784, 0.582, 7.467], [1.443, 4.853, 6.077], [3.001, 4.612, 5.566], [5.83, 3.042, 15.278], [8.394, 4.509, 5.063], [8.338, 4.94, 8.312], [3.43, 1.327, 7.261], [1.965, 6.646, 8.547], [0.536, 7.417, 8.604], [6.876, 9.3, 11.153], [4.382, 4.26, 7.865], [9.16, 4.085, 9.385], [0.031, 8.687, 7.733], [7.431, 8.528, 7.309], [2.3, 9.896, 9.472], [2.739, 9.46, 11.927], [5.354, 9.103, 11.77], [0.649, 3.451, 5.984], [0.347, 5.81, 5.274], [6.87, 9.773, 9.585], [4.195, 2.248, 6.174], [9.213, 5.822, 5.589], [9.158, 5.789, 7.216], [6.267, 3.82, 11.587], [9.852, 1.128, 5.741], [3.49, 6.939, 12.138], [9.406, 0.573, 11.552], [8.248, 0.815, 5.913], [3.086, 7.684, 7.928], [8.273, 8.459, 5.894], [10.147, 2.132, 8.016], [2.305, 5.92, 11.656], [4.414, 3.311, 9.191], [3.798, 1.894, 8.733], [8.856, 2.992, 13.038], [0.825, 6.366, 12.284], [7.429, 7.809, 11.16], [8.381, 0.434, 22.26], [4.457, 9.271, 22.961], [5.562, 1.793, 20.414], [3.184, 2.128, 24.159], [4.656, 5.591, 22.649], [9.581, 7.939, 16.56], [8.779, 7.272, 21.862], [1.006, 3.865, 20.29], [1.222, 4.736, 15.364], [8.98, 9.656, 14.758], [3.213, 7.352, 18.629], [2.077, 7.154, 23.905], [9.694, 4.803, 20.285], [0.289, 3.804, 22.466], [4.55, 2.058, 22.618], [7.011, 0.391, 23.797], [-0.381, 5.8, 22.448], [6.852, 5.018, 19.525], [0.441, 9.108, 20.617], [6.574, -0.105, 20.339], [1.837, 3.807, 23.768], [2.638, 9.108, 24.354], [8.09, 3.119, 21.871], [6.494, 6.197, 21.701], [9.718, 2.002, 22.726], [1.295, 0.437, 20.043], [5.256, 7.539, 23.45], [6.105, 5.379, 24.146], [3.043, 3.711, 22.123], [5.571, 3.777, 22.242], [4.438, 5.812, 20.38], [7.971, 8.912, 23.759], [0.382, 7.749, 22.996], [8.712, 5.264, 18.596], [2.818, 9.588, 19.765], [0.318, 6.416, 15.744], [7.048, 3.066, 20.11], [7.232, 7.013, 23.32], [7.78, 5.576, 16.599], [8.38, 2.061, 24.278], [7.89, 1.239, 19.466], [0.706, 2.137, 24.331], [0.807, 5.562, 24.21], [0.361, 0.145, 22.79], [8.355, 9.331, 20.368], [6.327, 7.055, 19.946], [0.393, 1.942, 20.961], [0.492, 7.39, 18.78], [9.468, 9.241, 22.197], [3.11, 7.181, 22.247], [5.892, 9.2, 18.771], [4.025, 9.262, 18.241], [5.394, 9.948, 24.536], [3.96, 5.367, 18.62], [5.619, 8.651, 21.144], [8.132, 3.346, 18.297], [-0.216, 2.342, 16.212], [1.865, 7.554, 20.197], [9.065, 1.618, 17.79], [8.114, 7.208, 18.913], [7.143, 3.705, 23.644], [1.927, 7.546, 15.135], [5.674, 0.33, 22.232], [1.293, 5.833, 21.054], [-0.191, 5.236, 17.274], [5.904, 2.144, 24.127], [8.535, 5.437, 23.656], [3.06, 0.332, 22.283], [3.262, 5.419, 24.168], [9.542, 8.739, 18.832], [1.936, 0.527, 23.929], [0.165, 2.916, 18.604], [5.128, 4.122, 14.354], [5.278, 3.587, 12.85], [6.365, 6.527, 16.104], [8.579, 9.024, 16.008], [0.034, 0.174, 18.55], [4.509, 3.338, 18.329], [4.304, 6.929, 15.703], [3.39, 9.18, 16.314], [6.057, 5.378, 14.478], [7.532, 1.598, 16.329], [7.181, 8.223, 15.846], [2.577, 2.461, 17.009], [5.57, 6.487, 17.825], [2.638, 2.009, 19.478], [10.013, 4.186, 12.882], [3.528, 2.16, 18.204], [0.953, 3.566, 16.9], [3.368, 8.036, 15.317], [7.083, 2.07, 14.986], [3.744, 4.309, 14.74], [6.756, 1.154, 13.898], [3.972, 8.658, 14.007], [9.994, 5.721, 12.728], [8.185, 3.143, 14.486], [4.19, 0.818, 17.942], [2.1, 4.64, 18.618], [9.599, 6.364, 14.039], [8.456, 9.888, 17.304]]}, "run_times": ["melt and quench of 2 cells with the learned potential PET-MAD, 64 runs (172 atoms): 2,113 to 5,304 s each on 4 vCPUs (AMD EPYC, Intel Xeon).", "r²SCAN relaxation, 128 runs (172 atoms): 117 to 1,075 s each on 16 vCPUs (AMD EPYC, Intel Xeon).", "HSE06 single point, 4 runs (172 atoms): 440 to 732 s each on 16 vCPUs (AMD EPYC, Intel Xeon)."]}